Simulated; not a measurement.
{"series": "Loss of an alkene from X in SiCl3X, in the gas", "what_changes": "the ligand X", "about": "These values are gathered from the members' own records, and the series may have further members that aren't given here. A pair of members is compared in the methods that have both. The methods disagree on it if two put it in opposite orders, each by more than any stated margin, and it's otherwise too close to tell if one is within that margin. Signs are counted likewise. A percentage is null where the mean size is within the margin. Agreement between methods doesn't show that they're right.", "quantities": [{"quantity": "the reaction's enthalpy at 298 K, in kJ/mol", "methods_and_checks": ["Single points, in Gaussian bases, on PBE0-D3(BJ) structures, with shared vibrational and spin–orbit terms. CCSD(T) is in a triple-zeta basis, with MP2's correction to quadruple zeta. A member may never have been made. The check that follows covers only the members that are marked as within it. On 16 measured enthalpies of reductive elimination (of H2, CH4, SiH4 or a halogen, mostly from groups 13 and 14), ωB97M-V is off by a mean of 11 kJ/mol (3.7%), and passes the marks that were set beforehand."], "members": [{"member": "SiCl3(NHEt) (X = NHEt, ethylamido)", "ωB97M-V": 71.2, "PBE0-D3(BJ)": 85.9, "r²SCAN-D4": 75.1, "ωB97M(2)": 73.3, "CCSD(T)": 67.6}, {"member": "SiCl3(NHiPr) (X = NHiPr, isopropylamido)", "ωB97M-V": 73.1, "PBE0-D3(BJ)": 83.7, "r²SCAN-D4": 74.2, "ωB97M(2)": 75.9, "CCSD(T)": 71.4}, {"member": "SiCl3(NHtBu) (X = NHtBu, tert-butylamido)", "ωB97M-V": 67.6, "PBE0-D3(BJ)": 73.5, "r²SCAN-D4": 64.6, "ωB97M(2)": 70.3, "CCSD(T)": 66.6}, {"member": "SiCl3(NEtMe) (X = NEtMe, ethylmethylamido)", "ωB97M-V": 77.0, "PBE0-D3(BJ)": 90.5, "r²SCAN-D4": 80.4, "ωB97M(2)": 79.6, "CCSD(T)": 74.3}, {"member": "SiCl3(NEt2) (X = NEt2, diethylamido)", "ωB97M-V": 75.3, "PBE0-D3(BJ)": 87.8, "r²SCAN-D4": 77.8, "ωB97M(2)": 77.7, "CCSD(T)": 72.4}, {"member": "SiCl3(NiPr2) (X = NiPr2, diisopropylamido)", "ωB97M-V": 60.1, "PBE0-D3(BJ)": 67.7, "r²SCAN-D4": 57.1, "ωB97M(2)": 61.8, "CCSD(T)": 58.0}, {"member": "SiCl3(OiPr) (X = OiPr, isopropoxo)", "ωB97M-V": 69.2, "PBE0-D3(BJ)": 76.6, "r²SCAN-D4": 71.5, "ωB97M(2)": 71.8, "CCSD(T)": 66.2}, {"member": "SiCl3(OtBu) (X = OtBu, tert-butoxo)", "ωB97M-V": 67.6, "PBE0-D3(BJ)": 70.6, "r²SCAN-D4": 66.5, "ωB97M(2)": 68.9, "CCSD(T)": 64.3}, {"member": "SiCl3(StBu) (X = StBu, tert-butanethiolato)", "ωB97M-V": 77.4, "PBE0-D3(BJ)": 86.4, "r²SCAN-D4": 78.1, "ωB97M(2)": 81.3, "CCSD(T)": 77.8}], "agreement": {"margin": 4.0, "all methods": {"on_each_member's_sign": {"agree": 9, "disagree": 0}, "on_each_pair's_order": {"agree": 19, "disagree": 0, "too_close_to_tell": 17}}, "PBE0-D3(BJ) against ωB97M-V": {"on_each_member's_sign": {"agree": 9, "disagree": 0}, "on_each_pair's_order": {"agree": 19, "disagree": 0, "too_close_to_tell": 17}, "mean_difference": 9.36, "mean_absolute_difference_as_percent_of_the_mean_size": 13.2, "mean_absolute_difference_in_changes_between_members_as_percent_of_their_mean_size": 71.0}, "r²SCAN-D4 against ωB97M-V": {"on_each_member's_sign": {"agree": 9, "disagree": 0}, "on_each_pair's_order": {"agree": 20, "disagree": 0, "too_close_to_tell": 16}, "mean_difference": 0.756, "mean_absolute_difference_as_percent_of_the_mean_size": 3.3, "mean_absolute_difference_in_changes_between_members_as_percent_of_their_mean_size": 47.6}, "ωB97M(2) against ωB97M-V": {"on_each_member's_sign": {"agree": 9, "disagree": 0}, "on_each_pair's_order": {"agree": 23, "disagree": 0, "too_close_to_tell": 13}, "mean_difference": 2.46, "mean_absolute_difference_as_percent_of_the_mean_size": 3.5, "mean_absolute_difference_in_changes_between_members_as_percent_of_their_mean_size": 12.9}, "CCSD(T) against ωB97M-V": {"on_each_member's_sign": {"agree": 9, "disagree": 0}, "on_each_pair's_order": {"agree": 23, "disagree": 0, "too_close_to_tell": 13}, "mean_difference": -2.21, "mean_absolute_difference_as_percent_of_the_mean_size": 3.2, "mean_absolute_difference_in_changes_between_members_as_percent_of_their_mean_size": 22.5}}}, {"quantity": "the saddle point's enthalpy over the separate reactants at 298 K, in kJ/mol", "methods_and_checks": ["Single points, in Gaussian bases, on PBE0-D3(BJ) structures, with shared vibrational and spin–orbit terms. CCSD(T) is in a triple-zeta basis, with MP2's correction to quadruple zeta. A member may never have been made. The check that follows covers only the members that are marked as within it. A check on 9 measured activation energies (of β-hydride elimination from alkyls of B, Al and Ga, and of the decay of SiH4, Si2H6 and GeH4) missed its marks, as only 5 gave a saddle in PBE0. With ωB97M-V added for such saddles, 9 of the same cases give one, and ωB97M-V is off by a mean of 10 kJ/mol (6.3%), and most on Si2H6, whose saddle lies under its products. Its changes between like molecules are 83% off, and too few are clear for a verdict."], "members": [{"member": "SiCl3(NHEt) (X = NHEt, ethylamido)", "ωB97M-V": 308.5, "PBE0-D3(BJ)": 300.7, "r²SCAN-D4": 282.9, "ωB97M(2)": 311.2, "CCSD(T)": 309.9}, {"member": "SiCl3(NHiPr) (X = NHiPr, isopropylamido)", "ωB97M-V": 295.0, "PBE0-D3(BJ)": 285.2, "r²SCAN-D4": 266.6, "ωB97M(2)": 299.4, "CCSD(T)": 300.2}, {"member": "SiCl3(NHtBu) (X = NHtBu, tert-butylamido)", "ωB97M-V": 271.5, "PBE0-D3(BJ)": 260.7, "r²SCAN-D4": 240.8, "ωB97M(2)": 277.2, "CCSD(T)": 280.4}, {"member": "SiCl3(NEtMe) (X = NEtMe, ethylmethylamido)", "ωB97M-V": 305.9, "PBE0-D3(BJ)": 297.0, "r²SCAN-D4": 278.6, "ωB97M(2)": 307.2, "CCSD(T)": 305.4}, {"member": "SiCl3(NEt2) (X = NEt2, diethylamido)", "ωB97M-V": 307.3, "PBE0-D3(BJ)": 298.0, "r²SCAN-D4": 279.6, "ωB97M(2)": 308.5, "CCSD(T)": 306.6}, {"member": "SiCl3(NiPr2) (X = NiPr2, diisopropylamido)", "ωB97M-V": 284.9, "PBE0-D3(BJ)": 271.9, "r²SCAN-D4": 250.3, "ωB97M(2)": 286.1, "CCSD(T)": 286.1}, {"member": "SiCl3(OiPr) (X = OiPr, isopropoxo)", "ωB97M-V": 219.9, "PBE0-D3(BJ)": 215.7, "r²SCAN-D4": 201.2, "ωB97M(2)": 224.1, "CCSD(T)": 229.9}, {"member": "SiCl3(OtBu) (X = OtBu, tert-butoxo)", "ωB97M-V": 190.3, "PBE0-D3(BJ)": 185.4, "r²SCAN-D4": 170.2, "ωB97M(2)": 195.1, "CCSD(T)": 202.9}, {"member": "SiCl3(StBu) (X = StBu, tert-butanethiolato)", "ωB97M-V": 178.4, "PBE0-D3(BJ)": 170.8, "r²SCAN-D4": 154.5, "ωB97M(2)": 188.9, "CCSD(T)": 194.9}], "agreement": {"margin": 4.0, "all methods": {"on_each_member's_sign": {"agree": 9, "disagree": 0}, "on_each_pair's_order": {"agree": 33, "disagree": 0, "too_close_to_tell": 3}}, "PBE0-D3(BJ) against ωB97M-V": {"on_each_member's_sign": {"agree": 9, "disagree": 0}, "on_each_pair's_order": {"agree": 33, "disagree": 0, "too_close_to_tell": 3}, "mean_difference": -8.48, "mean_absolute_difference_as_percent_of_the_mean_size": 3.2, "mean_absolute_difference_in_changes_between_members_as_percent_of_their_mean_size": 5.5}, "r²SCAN-D4 against ωB97M-V": {"on_each_member's_sign": {"agree": 9, "disagree": 0}, "on_each_pair's_order": {"agree": 33, "disagree": 0, "too_close_to_tell": 3}, "mean_difference": -26.3, "mean_absolute_difference_as_percent_of_the_mean_size": 10.0, "mean_absolute_difference_in_changes_between_members_as_percent_of_their_mean_size": 10.0}, "ωB97M(2) against ωB97M-V": {"on_each_member's_sign": {"agree": 9, "disagree": 0}, "on_each_pair's_order": {"agree": 33, "disagree": 0, "too_close_to_tell": 3}, "mean_difference": 4.0, "mean_absolute_difference_as_percent_of_the_mean_size": 1.5, "mean_absolute_difference_in_changes_between_members_as_percent_of_their_mean_size": 5.6}, "CCSD(T) against ωB97M-V": {"on_each_member's_sign": {"agree": 9, "disagree": 0}, "on_each_pair's_order": {"agree": 33, "disagree": 0, "too_close_to_tell": 3}, "mean_difference": 6.07, "mean_absolute_difference_as_percent_of_the_mean_size": 2.4, "mean_absolute_difference_in_changes_between_members_as_percent_of_their_mean_size": 12.5}}}]}